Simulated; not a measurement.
{"formula": "MgIn6Cl8", "space_group": "R-3", "property": "Bader charges", "method": {"name": "r²SCAN+rVV10, with Bader's analysis of the density", "program": "our DFT code", "known_error": "In our tests on over 100 crystals, our DFT code's and VASP's mean charges of an element differed by 0.01 e in the median, and by about 0.3 e at most, in perchlorates, where our DFT code's match a calculation with all the electrons."}, "notes": ["Sites are numbered by element in the order of the structure's list, and are given only where an element's atoms differ by 0.05 e or more.", "A Bader charge is not an oxidation state: in a salt it's usually smaller, and in an alloy it also counts how the atoms share the space.", "Our own script averages the atoms' charges, and gives any maximum of the density on a bond between two like atoms of a non-metal or metalloid to those atoms.", "The remaining notes are on the crystal's structure and ground state.", "The gap of a halide in r²SCAN+rVV10 is typically 25 to 35% too narrow, by our tests."], "caution": "The crystal's structure or ground state is in some doubt; see the notes after the results.", "values": {"mean_charges_e": {"Mg": 1.74, "In": 0.75, "Cl": -0.78}, "charges_of_unlike_sites_e": {"Cl1": -0.73, "Cl2": -0.8}, "mean_basin_volumes_Å3": {"Mg": 5.4, "In": 31.2, "Cl": 29.1}}, "structure": {"cell": {"a": 9.291, "c": 17.165}, "sites": [["Mg", "3a", 0, 0, 0], ["In", "18f", 0.0094, 0.4036, 0.912], ["Cl", "6c", 0, 0, 0.2772], ["Cl", "18f", 0.0367, 0.7994, 0.9183]], "relaxed_in": "r²SCAN+rVV10", "starting_structure": "a calculated one from the Alexandria database"}, "ground_state": {"method": "r²SCAN+rVV10", "program": "our DFT code", "energy_above_hull_meV_per_atom": 28, "magnetic_order": "none"}, "notes_on_the_results": {"notes": ["The remaining notes are on the crystal's structure and ground state.", "The crystal's relaxation moved far from the starting structure."]}, "run_times": {"this_property": ["Our DFT code, r²SCAN+rVV10 single point with Bader charges (15 atoms, 108 k-points): 7 s on 16 vCPUs (Intel Xeon)."]}}